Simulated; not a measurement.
{"formula": "CsKPuBr6", "space_group": "P-31c", "property": "magnetic ground state among collinear orders", "method": {"name": "r²SCAN+rVV10", "program": "dft", "known_error": "On compounds of Ce, Yb and the actinides in our tests, it told rightly whether a magnet has a net moment or is an antiferromagnet in 29 of 41, and gave moments to 30 of 43 that have no magnetic order."}, "notes": ["The moments are spins alone, and a site's is that within a sphere whose radius is about 0.4 of its atom's shortest bond.", "The values with spin–orbit coupling rest on a further run, with no atom moved and the spins started along c. All the others leave it out. A small change in an actinide's spin doesn't show that the coupling matters little.", "A partly filled 5f shell has several states in r²SCAN, and a calculation can end in one that is up to 0.1 eV per atom above the lowest, with another gap and another ranking of the magnetic orders.", "The moments on plutonium are the spins alone, without the orbital moment, which opposes the spin and is usually as large or larger. The real moments on plutonium, and their order, may be quite different, or they may vanish.", "r²SCAN puts the filled 5f levels of plutonium too high and the empty ones too low, so the real gap may be much wider than r²SCAN's, as it was by 1.5 to 2 eV in our tests of three dioxides."], "caution": "Some of these results are doubtful; see the notes after them.", "structure": {"cell": {"a": 8.146, "c": 13.278}, "sites": [["Cs", "2b", 0, 0, 0], ["K", "2c", "1/3", "2/3", 0.25], ["Pu", "2d", "2/3", "1/3", 0.25], ["Br", "12i", 0.0462, 0.3998, 0.6306]], "relaxed_in": "r²SCAN+rVV10", "starting_structure": "a calculated one from the Alexandria database"}, "values": {"magnetic_order": "ferromagnetic", "kind_of_order_is_decided_in_this_method": false, "net_moment_μB_per_formula_unit": 4.0, "magnetisation_T": 0.12, "site_moments_μB": {"Pu": 4.0, "Br": -0.03}, "with_spin_orbit": {"sizes_of_spin_moments_μB": {"Pu": 3.8}, "net_spin_moment_μB_per_formula_unit": 3.86}, "without_it_on_the_same_k_points": {"sizes_of_spin_moments_μB": {"Pu": 4.0}, "net_spin_moment_μB_per_formula_unit": 4.0}, "list_of_orders_from_another_structure_or_filling": [{"order": "spins opposed in 1/3 of the Pu–Pu pairs at 8.14 Å", "energy_meV_per_magnetic_atom": -212}, {"order": "spins opposed in 2/3 of the Pu–Pu pairs at 8.14 Å", "energy_meV_per_magnetic_atom": -212}, {"order": "spins opposed in all of the Pu–Pu pairs at 8.14 Å", "energy_meV_per_magnetic_atom": -0.1}, {"order": "parallel spins", "energy_meV_per_magnetic_atom": 0}]}, "ground_state": {"method": "r²SCAN+rVV10", "program": "dft", "energy_above_hull_meV_per_atom": 75}, "notes_on_the_results": {"notes": ["By their coarse meshes of k-points, the list's energies can be several meV off.", "The runs in the list of orders had another structure, spin state or filling of the orbitals than the ground state, so their energies don't measure the coupling of its spins.", "The magnetic order is undecided, since the lowest states are too close to rank with confidence. One of them has opposed spins and no net moment, and the values are for another.", "This is the lowest state found from 14 collinear starts. The list's distances and energies, per Pu, are from rougher runs with fewer k-points, on one structure close to the final one. With the two compared states relaxed and with the full k-points, the best other state (spins opposed in all of the pairs at 8.14 Å) lies within 0.1 meV per Pu of it. The gap depends on the order: in r²SCAN+rVV10 and on the same k-points, another state, with opposed spins and no net moment, has a gap that is 0.07 eV wider.", "Parallel spins gain 145 meV per Pu by a distortion that changes the crystal's symmetry, to which an opposed order led, and the comparison allows for that. Much of that gain may come from another filling of the f orbitals, and not from the atoms' moves.", "A distortion to a lower symmetry strains the crystal by up to 2.2% and shifts atoms by up to 0.06 Å, which is averaged out in the structure that is given.", "The list has an opposed order 212 meV per Pu below parallel spins, and no final run has, so they probably reached different fillings of the orbitals. So the order is in doubt, and the final runs' difference needn't be a coupling of the spins."]}}